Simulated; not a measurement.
{"formula": "Y2MgIr3Si4", "space_group": "P-4m2", "property": "orbital make-up of the electronic states", "method": {"name": "r²SCAN, with Löwdin's projections of the states", "program": "our DFT code", "known_error": "In our tests on 61 crystals, our DFT code and VASP agreed within 0.05 eV on a centre and 1 point on a share nine times in ten, but another choice of orbitals often changes a share by 10 to 60% of itself, and typically moves a centre by 0.1 eV, or by 0.3 for an early metal's d and 0.7 for a metal's p."}, "notes": ["Our DFT code projects the states on free atoms' orbitals, made orthogonal by Löwdin's method, and our own script averages over energy, so counts and shares are approximate.", "A shell's centre is the mean energy of the middle 80% of its filled states, over all its element's atoms, and its marks are the means around their 10% and 90% points. Its count includes its share of the bonds, so a formally empty shell has one too.", "Energies are from the Fermi level, and states are counted down to −12 eV, or −17 for Y 4d and Si 3p. A shell may have gaps between its marks, so its centre is a mean and needn't be a level. Weight in a distant band can pull a mark far out, and the centre too.", "Densities of states are of both spins, and are converged to about 5%, except beside narrow peaks and in dips. Those at the Fermi level are averaged over about 0.1 eV, so beside a steep edge they take in its tail.", "The rest of the states lies in shells that aren't named, such as most elements' outer s, or in no orbital, as between the atoms. Most metals' empty p shells aren't projected on, so their neighbours' counts and shares take in part of that weight.", "The d shell of Y is wide enough to take in part of the neighbours' states, so its weight in the filled states and at the Fermi level can be too high.", "These states are calculated without spin–orbit coupling, which would split Ir 5d."], "values": {"filled_shells": {"Y 4d": {"electrons_per_atom": 2.1, "centre_eV": -2.73, "lower_mark_eV": -7.8, "upper_mark_eV": -0.3}, "Ir 5d": {"electrons_per_atom": 8.2, "centre_eV": -3.29, "lower_mark_eV": -5.7, "upper_mark_eV": -1.2}, "Si 3p": {"electrons_per_atom": 3.0, "centre_eV": -3.79, "lower_mark_eV": -6.8, "upper_mark_eV": -0.7}}, "states_at_the_fermi_level_per_eV_per_atom": 0.41, "mean_states_per_eV_per_atom_in_ranges_from_the_fermi_level": {"−1.5 to 0 eV": 0.56, "−0.3 to 0 eV": 0.49, "0 to 0.3 eV": 0.4, "0 to 1.5 eV": 0.33}, "shares_at_the_fermi_level_percent": {"Ir 5d": 33, "Si 3p": 30, "Y 4d": 27, "the rest": 11}, "states_at_the_fermi_level_per_eV_per_atom_of_its_element": {"Y 4d": 0.54, "Ir 5d": 0.45, "Si 3p": 0.3}}, "structure": {"cell": {"a": 4.109, "c": 10.194}, "sites": [["Y", "2g", 0, 0.5, 0.2603], ["Mg", "1a", 0, 0, 0], ["Ir", "1b", 0.5, 0.5, 0], ["Ir", "2g", 0, 0.5, 0.6221], ["Si", "1c", 0.5, 0.5, 0.5], ["Si", "1d", 0, 0, 0.5], ["Si", "2g", 0, 0.5, 0.8529]], "relaxed_in": "r²SCAN", "starting_structure": "a calculated one from the Alexandria database"}, "ground_state": {"method": "r²SCAN", "program": "our DFT code", "energy_above_hull_meV_per_atom": 72, "magnetic_order": "none"}, "notes_on_the_results": {"notes": ["Within 1.5 eV of the Fermi level the density of states, per eV and atom and averaged over about 0.1 eV, is highest (0.64) at −0.85 eV. Within 1.5 eV of the Fermi level it is lowest (0.24) at +1.35 eV."]}, "run_times": {"this_property": ["Our DFT code, r²SCAN single point with density of states (10 atoms, 324 k-points, 1,792-point k-mesh for the density of states): 23 s on 16 vCPUs (AMD EPYC)."]}}